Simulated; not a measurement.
{"series": "A free film of α-PbO₂-type (Pbcn) GeO2 with (110) faces, 4 layers of cations thick, at its crystal's own lattice, with n × (H2O taken up) on each face of the cell", "what_changes": "the number n", "about": "These values are gathered from the members' own records, and the series may have further members that aren't given here. A pair of members is compared in the methods that have both. The methods disagree on it if two put it in opposite orders, each by more than any stated margin, and it's otherwise too close to tell if one is within that margin. Signs are counted likewise. A percentage is null where the mean size is within the margin. Agreement between methods doesn't show that they're right.", "quantities": [{"quantity": "the mean surface energy of its two faces, against free H2O at 0 K, in J/m²", "methods_and_checks": ["Single points, in VASP unless another code is named, on r²SCAN+rVV10 structures that the learned potential PET-MAD searched, at 0 K with static nuclei. One-shot HSE06 is HSE06's energy and levels on r²SCAN+rVV10's orbitals, without self-consistency. r²SCAN+rVV10's adsorption energies of water, with no vibrations, against 10 heats measured on oxides' powders: 39% off on average (our mark is 25%), and 10 are too large in size; the changes between them are 59% off (mark 50%), and 26 of 33 go the right way. This missed our marks. r²SCAN+rVV10's adsorption energies of water and ammonia, with no vibrations, against 6 from thermal desorption off single faces of TiO2 and MgO: 24% off on average (our mark is 25%), and 5 are too large in size; the changes between them are 40% off (mark 50%), and 6 of 6 go the right way. This met our marks. r²SCAN+rVV10's surface energies with water, against 7 measured on powders: 62% off on average (our mark is 25%), and 0 are too large in size; the changes between them are 92% off (mark 50%), and 13 of 17 go the right way. This missed our marks. A search with twice the effort, from another seed, found a lower form, by over 0.02 J/m², in 3 of 34 films with an ending or moved ions that keep their phase. The largest gain was 0.09 J/m², or 8% of their mean surface energy. The records give the forms so found, but a film with no such start may have missed as much."], "members": [{"member": "n = 2", "r²SCAN+rVV10": -0.325, "r²SCAN": -0.426, "PBEsol": -0.548, "LDA": -0.736, "one-shot HSE06": -0.372}, {"member": "n = 3", "note": "Some of its molecules are on no cation, and its levels depend on how those are turned, so they aren't compared.", "r²SCAN+rVV10": -0.623, "r²SCAN": -0.665, "PBEsol": -0.785, "LDA": -1.118, "one-shot HSE06": -0.545}], "agreement": {"margin": 0.02, "all methods": {"on_each_member's_sign": {"agree": 2, "disagree": 0}, "on_each_pair's_order": {"agree": 1, "disagree": 0}}, "r²SCAN against r²SCAN+rVV10": {"on_each_member's_sign": {"agree": 2, "disagree": 0}, "on_each_pair's_order": {"agree": 1, "disagree": 0}, "mean_difference": -0.0715, "mean_absolute_difference_as_percent_of_the_mean_size": 15.1, "mean_absolute_difference_in_changes_between_members_as_percent_of_their_mean_size": 19.8}, "PBEsol against r²SCAN+rVV10": {"on_each_member's_sign": {"agree": 2, "disagree": 0}, "on_each_pair's_order": {"agree": 1, "disagree": 0}, "mean_difference": -0.193, "mean_absolute_difference_as_percent_of_the_mean_size": 40.6, "mean_absolute_difference_in_changes_between_members_as_percent_of_their_mean_size": 20.5}, "LDA against r²SCAN+rVV10": {"on_each_member's_sign": {"agree": 2, "disagree": 0}, "on_each_pair's_order": {"agree": 1, "disagree": 0}, "mean_difference": -0.453, "mean_absolute_difference_as_percent_of_the_mean_size": 95.6, "mean_absolute_difference_in_changes_between_members_as_percent_of_their_mean_size": 28.2}, "one-shot HSE06 against r²SCAN+rVV10": {"on_each_member's_sign": {"agree": 2, "disagree": 0}, "on_each_pair's_order": {"agree": 1, "disagree": 0}, "mean_difference": 0.0155, "mean_absolute_difference_as_percent_of_the_mean_size": 13.2, "mean_absolute_difference_in_changes_between_members_as_percent_of_their_mean_size": 41.9}}}, {"quantity": "the film's energy over the compound's usual crystal, against free H2O at 0 K, in meV per cation", "methods_and_checks": ["Single points, in VASP unless another code is named, on r²SCAN+rVV10 structures that the learned potential PET-MAD searched, at 0 K with static nuclei. One-shot HSE06 is HSE06's energy and levels on r²SCAN+rVV10's orbitals, without self-consistency. r²SCAN+rVV10's adsorption energies of water, with no vibrations, against 10 heats measured on oxides' powders: 39% off on average (our mark is 25%), and 10 are too large in size; the changes between them are 59% off (mark 50%), and 26 of 33 go the right way. This missed our marks. r²SCAN+rVV10's adsorption energies of water and ammonia, with no vibrations, against 6 from thermal desorption off single faces of TiO2 and MgO: 24% off on average (our mark is 25%), and 5 are too large in size; the changes between them are 40% off (mark 50%), and 6 of 6 go the right way. This met our marks. r²SCAN+rVV10's surface energies with water, against 7 measured on powders: 62% off on average (our mark is 25%), and 0 are too large in size; the changes between them are 92% off (mark 50%), and 13 of 17 go the right way. This missed our marks. A search with twice the effort, from another seed, found a lower form, by over 0.02 J/m², in 3 of 34 films with an ending or moved ions that keep their phase. The largest gain was 0.09 J/m², or 8% of their mean surface energy. The records give the forms so found, but a film with no such start may have missed as much."], "members": [{"member": "n = 2", "r²SCAN+rVV10": 16.8, "r²SCAN": 0.1, "PBEsol": -41.7, "LDA": -96.4, "one-shot HSE06": 20.2}, {"member": "n = 3", "note": "Some of its molecules are on no cation, and its levels depend on how those are turned, so they aren't compared.", "r²SCAN+rVV10": -59.0, "r²SCAN": -60.7, "PBEsol": -102.2, "LDA": -193.7, "one-shot HSE06": -23.9}], "agreement": {"margin": 3.0, "all methods": {"on_each_member's_sign": {"agree": 1, "disagree": 1}, "on_each_pair's_order": {"agree": 1, "disagree": 0}}, "r²SCAN against r²SCAN+rVV10": {"on_each_member's_sign": {"agree": 1, "disagree": 0, "too_close_to_tell": 1}, "on_each_pair's_order": {"agree": 1, "disagree": 0}, "mean_difference": -9.2, "mean_absolute_difference_as_percent_of_the_mean_size": 24.3, "mean_absolute_difference_in_changes_between_members_as_percent_of_their_mean_size": 19.8}, "PBEsol against r²SCAN+rVV10": {"on_each_member's_sign": {"agree": 1, "disagree": 1}, "on_each_pair's_order": {"agree": 1, "disagree": 0}, "mean_difference": -50.9, "mean_absolute_difference_as_percent_of_the_mean_size": 134.2, "mean_absolute_difference_in_changes_between_members_as_percent_of_their_mean_size": 20.2}, "LDA against r²SCAN+rVV10": {"on_each_member's_sign": {"agree": 1, "disagree": 1}, "on_each_pair's_order": {"agree": 1, "disagree": 0}, "mean_difference": -124.0, "mean_absolute_difference_as_percent_of_the_mean_size": 327.0, "mean_absolute_difference_in_changes_between_members_as_percent_of_their_mean_size": 28.4}, "one-shot HSE06 against r²SCAN+rVV10": {"on_each_member's_sign": {"agree": 2, "disagree": 0}, "on_each_pair's_order": {"agree": 1, "disagree": 0}, "mean_difference": 19.2, "mean_absolute_difference_as_percent_of_the_mean_size": 50.8, "mean_absolute_difference_in_changes_between_members_as_percent_of_their_mean_size": 41.8}}}, {"quantity": "the energy of the change from the bare film, against free H2O at 0 K, in eV for each (H2O taken up)", "methods_and_checks": ["Single points, in VASP unless another code is named, on r²SCAN+rVV10 structures that the learned potential PET-MAD searched, at 0 K with static nuclei. One-shot HSE06 is HSE06's energy and levels on r²SCAN+rVV10's orbitals, without self-consistency. r²SCAN+rVV10's adsorption energies of water, with no vibrations, against 10 heats measured on oxides' powders: 39% off on average (our mark is 25%), and 10 are too large in size; the changes between them are 59% off (mark 50%), and 26 of 33 go the right way. This missed our marks. r²SCAN+rVV10's adsorption energies of water and ammonia, with no vibrations, against 6 from thermal desorption off single faces of TiO2 and MgO: 24% off on average (our mark is 25%), and 5 are too large in size; the changes between them are 40% off (mark 50%), and 6 of 6 go the right way. This met our marks. r²SCAN+rVV10's surface energies with water, against 7 measured on powders: 62% off on average (our mark is 25%), and 0 are too large in size; the changes between them are 92% off (mark 50%), and 13 of 17 go the right way. This missed our marks. A search with twice the effort, from another seed, found a lower form, by over 0.02 J/m², in 3 of 34 films with an ending or moved ions that keep their phase. The largest gain was 0.09 J/m², or 8% of their mean surface energy. The records give the forms so found, but a film with no such start may have missed as much."], "members": [{"member": "n = 2", "r²SCAN+rVV10": -2.07, "r²SCAN": -1.905, "PBEsol": -1.88, "LDA": -2.316, "one-shot HSE06": -1.698}, {"member": "n = 3", "note": "Some of its molecules are on no cation, and its levels depend on how those are turned, so they aren't compared.", "r²SCAN+rVV10": -1.582, "r²SCAN": -1.432, "PBEsol": -1.415, "LDA": -1.803, "one-shot HSE06": -1.25}], "agreement": {"margin": 0.03, "all methods": {"on_each_member's_sign": {"agree": 2, "disagree": 0}, "on_each_pair's_order": {"agree": 1, "disagree": 0}}, "r²SCAN against r²SCAN+rVV10": {"on_each_member's_sign": {"agree": 2, "disagree": 0}, "on_each_pair's_order": {"agree": 1, "disagree": 0}, "mean_difference": 0.157, "mean_absolute_difference_as_percent_of_the_mean_size": 8.6, "mean_absolute_difference_in_changes_between_members_as_percent_of_their_mean_size": 3.1}, "PBEsol against r²SCAN+rVV10": {"on_each_member's_sign": {"agree": 2, "disagree": 0}, "on_each_pair's_order": {"agree": 1, "disagree": 0}, "mean_difference": 0.178, "mean_absolute_difference_as_percent_of_the_mean_size": 9.8, "mean_absolute_difference_in_changes_between_members_as_percent_of_their_mean_size": 4.7}, "LDA against r²SCAN+rVV10": {"on_each_member's_sign": {"agree": 2, "disagree": 0}, "on_each_pair's_order": {"agree": 1, "disagree": 0}, "mean_difference": -0.233, "mean_absolute_difference_as_percent_of_the_mean_size": 12.8, "mean_absolute_difference_in_changes_between_members_as_percent_of_their_mean_size": 5.1}, "one-shot HSE06 against r²SCAN+rVV10": {"on_each_member's_sign": {"agree": 2, "disagree": 0}, "on_each_pair's_order": {"agree": 1, "disagree": 0}, "mean_difference": 0.352, "mean_absolute_difference_as_percent_of_the_mean_size": 19.3, "mean_absolute_difference_in_changes_between_members_as_percent_of_their_mean_size": 8.2}}}, {"quantity": "the mean surface stress, in N/m", "methods_and_checks": ["Single points, in VASP unless another code is named, on r²SCAN+rVV10 structures that the learned potential PET-MAD searched, at 0 K with static nuclei. One-shot HSE06 is HSE06's energy and levels on r²SCAN+rVV10's orbitals, without self-consistency. It hasn't been checked against measurements. A search with twice the effort, from another seed, found a lower form, by over 0.02 J/m², in 3 of 34 films with an ending or moved ions that keep their phase. The largest gain was 0.09 J/m², or 8% of their mean surface energy. The records give the forms so found, but a film with no such start may have missed as much."], "members": [{"member": "n = 2", "r²SCAN+rVV10": -0.6}, {"member": "n = 3", "note": "Some of its molecules are on no cation, and its levels depend on how those are turned, so they aren't compared.", "r²SCAN+rVV10": -0.89}]}]}